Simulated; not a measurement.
{"formula": "PdC10N2H10Cl2", "space_group": "P-1", "property": "band gap", "method": {"name": "HSE06, without phonons or spin–orbit coupling, but for the values that name the coupling", "program": "dft", "known_error": "In our tests on crystals of molecules or rare-gas atoms, HSE06's gap was 2 to 4.6 eV narrower than our G₀W₀'s and 3.8 narrower than one measured band gap, though 0.3 above one edge of absorption."}, "notes": ["If this gap lies between the filled and the empty d levels of Pd, excitations within that shell can absorb light far below it.", "HSE06's band edges were sought on its k-mesh, at points where the ground state's bands lie at or near their edges, and where its own levels pointed to a narrower gap. So a place that symmetry doesn't fix is usually taken from those bands, and is only rough.", "Coordinates of k are in the reciprocal axes of the conventional cell."], "structure": {"cell": {"a": 5.39, "b": 6.747, "c": 7.57, "alpha": 81.91, "beta": 85.27, "gamma": 91.52}, "sites": [["N", "2i", 0.2462, 0.8575, 0.8508], ["H", "2i", 0.0555, 0.9221, 0.6263], ["H", "2i", 0.2241, 0.3872, 0.1124], ["H", "2i", 0.2696, 0.3945, 0.4383], ["H", "2i", 0.3564, 0.7613, 0.4298], ["H", "2i", 0.457, 0.7784, 0.0643], ["Pd", "1a", 0, 0, 0], ["C", "2i", 0.2179, 0.8512, 0.677], ["C", "2i", 0.3795, 0.3197, 0.1768], ["C", "2i", 0.3875, 0.7616, 0.5694], ["C", "2i", 0.4069, 0.3251, 0.3566], ["C", "2i", 0.4435, 0.7726, 0.9233], ["Cl", "2i", 0.0512, 0.2823, 0.7852]], "relaxed_in": "r²SCAN+rVV10", "starting_structure": "a measured one from the Crystallography Open Database"}, "values": {"band_gap_eV": 4.09, "gap_type": "indirect, but nearly direct", "valence_top_at": "zone-boundary point k = (0.5, −0.5, 0)", "conduction_bottom_at": "near k = (0.07, 0.36, 0.31)", "least_direct_gap_eV": 4.11, "least_direct_gap_at": "zone-boundary point k = (0, 0.5, 0.5)", "band_gap_with_spin_orbit_eV": 4.03}, "ground_state": {"method": "r²SCAN+rVV10", "program": "dft", "energy_above_hull_meV_per_atom": 235, "band_gap_eV": 2.72, "magnetic_order": "none"}, "notes_on_the_results": {"notes": ["The gap with spin–orbit coupling is HSE06's, less the 0.06 eV that the coupling takes from the gap in r²SCAN on this structure."]}, "run_times": {"this_property": ["HSE06 single point with band energies (25 atoms, 40 k-points, bands at 7 k-points): 27 s on 16 vCPUs (AMD EPYC).", "r²SCAN single point (25 atoms, 36 k-points): 13 s on 4 vCPUs (Intel Xeon).", "r²SCAN single point (25 atoms, 150 k-points): 11 s on 16 vCPUs (AMD EPYC).", "r²SCAN single point with band energies, 3 runs (25 atoms, 36 k-points): from 5 s (bands at 15 k-points) to 10 s (bands at 62 k-points) on 16 vCPUs (AMD EPYC), summing to 23 s.", "r²SCAN+SOC single point with band energies (25 atoms, 36 k-points, with a search for the band edges over many further k-points): 12 s on 16 vCPUs (AMD EPYC).", "Together these used 20 vCPU-minutes.", "Of these, the runs added for a study of the band edges with spin–orbit coupling (methods run: r²SCAN, r²SCAN+SOC) used 13 vCPU-minutes.", "A calculation may also rest on runs that weren't added for it."]}}